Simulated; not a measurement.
{"formula": "Yb2Ti2O7", "space_group": "Fd-3m", "property": "the elastic constants, and the bulk, shear and Young's moduli, in a hybrid", "method": {"name": "small strains in a hybrid, starting from the crystal as relaxed in r²SCANh", "program": "dft", "run_in": "r²SCANh", "as_run": ["The DFT code strained the relaxed crystal in r²SCANh. Its stresses aren't corrected for its coarse k-mesh, since r²SCAN may not hold this insulator's state."], "in_general": "The crystal is strained slightly along each independent direction, in the hybrid that relaxed it and its own magnetic order. Each cell's atoms are relaxed on a coarse k-mesh, and r²SCAN's change of stress on a fine one corrects for that, except in a magnetic or correlated insulator, or where a strain nearly closes r²SCAN's gap. The moduli are Hill's means at 0 K. The DFT code relaxes the crystal and each strained cell's atoms, and gives the stresses. Our own scripts combine them and fit the constants."}, "notes": ["The DFT code strained the relaxed crystal in r²SCANh. Its stresses aren't corrected for its coarse k-mesh, since r²SCAN may not hold this insulator's state."], "structure": {"origin_choice": 2, "cell": {"a": 9.99}, "sites": [["Yb", "16c", 0, 0, 0], ["Ti", "16d", 0.5, 0.5, 0.5], ["O", "8a", 0.125, 0.125, 0.125], ["O", "48f", 0.4185, 0.125, 0.125]], "relaxed_in": "r²SCANh", "starting_structure": "a measured one from the Crystallography Open Database"}, "values": {"bulk_modulus_in_GPa": 214, "shear_modulus_in_GPa": 116, "Young's_modulus_in_GPa": 295}, "notes_on_the_results": {"notes": ["Elastic constants in GPa (atoms relaxed under strains of about 1%): C₁₁ = 386, C₁₂ = 129, C₄₄ = 108.", "A polycrystal, by Hill's mean: bulk modulus 214 GPa, shear modulus 116 GPa, Young's modulus 295 GPa, Poisson's ratio 0.27."]}, "run_times": {"this_calculation": ["r²SCANh relaxation in a fixed cell for the elastic constants, 3 runs (22 atoms, 3×3×3 k-mesh, spin-polarised): from 3.1 min (2 steps) to 18 min (6 steps) on 16 vCPUs (Intel Xeon), summing to 39 min."]}}